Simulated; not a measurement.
{"series": "Guests making the same hops into vacancies of amorphous Ti₄₇N₃₃O₂₀, in which only the guest changes", "guest": "Au", "host": "amorphous Ti₄₇N₃₃O₂₀", "what": "One Au atom on a site of Ti, hopping into a vacancy of that site's element beside it. A real glass needn't diffuse by vacancies, which can close up, above all when it's warm.", "method": "Plane-wave PAW DFT in our DFT code, in neutral cells at the host's own lattice, with a Gaussian smearing of 0.1 eV and no vibrational terms. r²SCAN relaxed the atoms to about 0.025 eV/Å, and ran climbing-image elastic bands to 0.06, at the one k-point (¼, ¼, ¼) and without the program's default test that a top has only one unstable direction. Its energies are single points with a search for lower electronic states, on a shifted 2×2×2 mesh, with a smooth cutoff centred on 540 eV, and are extrapolated to no smearing. PBEsol and RPBE have the same structures, scaled to the host's volume in that functional, with no relaxation or search of their own, so a very low barrier can come out negative. They start from r²SCAN's state, or for a foreign guest from V to Ni afresh, with a moment on it.", "search": "The learned potential PET-MAD-S 1.6 tried 24 random vacancies, each with up to three of its nearest like atoms. 20 stayed open at both ends of a hop with a barrier, and each took its easiest such hop. r²SCAN ran 12 of them for the host's own atom, and these are among those that it confirmed. So they aren't a fair sample of all its sites, and probably favour that atom over a guest. A guest starts from that atom's band. The potential also relaxed three bowed paths for it, and r²SCAN ran the lowest that went another way, if that was about as low. Other neighbours' hops, and the vacancy's way back round the guest, weren't tried.", "definitions": "The substitution energy is that of exchanging a host atom for the guest, with both elements as reservoirs. It and the binding count from any lower state to which the host relaxed once its atom was put back (host_settled_by_eV). A vacancy's formation energy is against its own element too. The binding is positive where the guest makes the vacancy cheaper to form. The barrier is the path's top over its start. The activation over the host's own atom is the guest's barrier, less that atom's on the same hop and less the binding. An element's reference is its crystal, relaxed in each functional: face-centred cubic Au; hexagonal close-packed Ti. A rate is (kT/h) exp(−barrier/kT), with that prefactor assumed, for a guest that is already at the start. It ignores the hop back, and so is no rate of diffusion. Neighbours lie within 0.45 Å of the sum of the two covalent radii. Charges and volumes are Bader's, and are null where the program warned of unstable basins at or beside the guest, and for Be, whose charges proved erratic. Moments are Hirshfeld's, and in a host that is otherwise no magnet a small one on the cell alone may be an artefact. atoms_near lists those within 3.6 Å of the guest, by their x, y and z from it in Å. band is at the one k-point, and gives each image's distance of the guest from its start in Å, and its energy in eV. Of the other bands, an unfinished one was usually stopped as too high, so its top is no saddle, and one to no well ends under 0.05 eV below its top. band's_warnings are the program's own codes. estimated_change_at_a_relaxed_volume_eV comes from the pressures and the bulk modulus, and isn't included in any value.", "lab_check": "This sort of host hasn't been checked. In metallic glasses, changes between guests in the main method's mean activation over the host's own atom missed those in measured activation energies of diffusion by 105% of their size.", "known_errors": "Sites differ, and one guest's barriers in one host scatter by a median 60% of their mean. A missed path leaves a barrier too high. Twice as many bowed paths from another seed moved 48 barriers by a mean of 0.000 eV (0.0% of their mean size). Going from the one k-point to the mesh moved 1309 barriers of voids and vacancies by a mean of 0.05 eV (5% of their mean size), and a 3×3×3 mesh then moved 16 voids' barriers by a mean of 0.02 eV (1% of their mean size). VASP's r²SCAN, on the same structures, differed from 23 barriers by a mean of 0.005 eV (0.5% of their mean size). The test of a top's order left 13 voids' barriers unchanged, 12 of them in metallic glasses. Three more, in trial cells of nitrides, gave no comparison, as the repeat found a lower start. No larger cell was tried.", "the_host": {"cells": "3 periodic cells with no surface, chosen from four or five for a low energy and no strong Bragg peak, though so small a cell can be partly ordered or demixed. Learned potentials quenched them from the melt (NEP89, under 1 GPa, at about 400 K/ps; PET-MAD-S 1.6 at about 700 K/ps), with springs to keep hot anions from pairing. The learned PET-MAD-S 1.6 annealed each briefly and kept whichever of 400 or more local disturbances, swaps of unlike atoms among them, lowered it, and r²SCAN relaxed it to about zero stress. Such a glass can still settle further, and a deposited film can be more porous, less pure or crystalline.", "atoms_in_a_cell": {"N": 40, "O": 24, "Ti": 56}, "in_r²SCAN_without_spin": {"density_g_cm3": 4.66, "one_cell's_rough_bulk_modulus_GPa": 180, "states_at_the_Fermi_level_per_eV_and_atom": 0.39, "mean_Bader_charges_e": {"N": -1.72, "O": -1.32, "Ti": 1.79}}}, "over_the_hops": {"on_Ti_sites": {"substitution_energy_eV": {"count": 4, "mean": {"r²SCAN": 4.76, "PBEsol": 4.84, "RPBE": 4.29}, "r²SCAN's_range": [4.44, 5.16], "r²SCAN's_standard_error": 0.15, "methods'_agreement_beyond_0.05_eV": {"on_each_member's_sign": {"agree": 4, "disagree": 0}, "on_each_pair's_order": {"agree": 5, "disagree": 0, "too_close_to_tell": 1}}}, "binding_to_the_vacancy_eV": {"count": 2, "mean": {"r²SCAN": 0.38, "PBEsol": 0.33, "RPBE": 0.29}, "r²SCAN's_range": [-0.66, 1.42], "r²SCAN's_standard_error": 1.04, "methods'_agreement_beyond_0.05_eV": {"on_each_member's_sign": {"agree": 2, "disagree": 0}, "on_each_pair's_order": {"agree": 1, "disagree": 0}}}, "barrier_eV": {"count": 2, "mean": {"r²SCAN": 1.04, "PBEsol": 1.05, "RPBE": 1.03}, "r²SCAN's_range": [0.16, 1.92], "r²SCAN's_standard_error": 0.88, "methods'_agreement_beyond_0.05_eV": {"on_each_member's_sign": {"agree": 2, "disagree": 0}, "on_each_pair's_order": {"agree": 1, "disagree": 0}}}, "activation_over_the_host's_own_atom_eV": {"count": 2, "mean": {"r²SCAN": -0.27, "PBEsol": -0.36, "RPBE": -0.21}, "r²SCAN's_range": [-0.65, 0.11], "r²SCAN's_standard_error": 0.38, "methods'_agreement_beyond_0.05_eV": {"on_each_member's_sign": {"agree": 1, "disagree": 0, "too_close_to_tell": 1}, "on_each_pair's_order": {"agree": 1, "disagree": 0}}}}}, "hops": [{"hop": 1, "cell": 1, "between_sites_of": "Ti", "doubts": ["At the start, the guest lies over 1 Å from its place in the hop of the host's own atom."], "barrier_eV": {"r²SCAN": 1.92, "PBEsol": 1.87, "RPBE": 1.89}, "end_over_start_eV": {"r²SCAN": 0.33, "PBEsol": 0.41, "RPBE": 0.49}, "substitution_energy_eV": {"r²SCAN": 5.16, "PBEsol": 5.27, "RPBE": 4.59}, "binding_to_the_vacancy_eV": {"r²SCAN": 1.42, "PBEsol": 1.21, "RPBE": 1.24}, "activation_over_the_host's_own_atom_eV": {"r²SCAN": -0.65, "PBEsol": -0.7, "RPBE": -0.5}, "barrier_of_the_host's_own_atom_eV": {"r²SCAN": 1.15, "PBEsol": 1.36, "RPBE": 1.15}, "vacancy's_formation_energy_with_no_guest_eV": {"r²SCAN": 2.46, "PBEsol": 2.42, "RPBE": 1.74}, "log10_of_the_hop's_rate_per_s": {"100 °C": {"r²SCAN": -13.0, "PBEsol": -12.4, "RPBE": -12.6, "spread": 0.6}, "400 °C": {"r²SCAN": -1.2, "PBEsol": -0.9, "RPBE": -1.0, "spread": 0.3}}, "in_r²SCAN": {"with_no_vacancy": {"distance_from_the_site_Å": 0.9, "neighbours": {"N": {"count": 2, "shortest_Å": 2.09, "mean_Å": 2.23}, "Ti": {"count": 7, "shortest_Å": 2.51, "mean_Å": 2.95}}, "charge_e": null, "moment_μB": 0.0, "cell's_moment_μB": 0.8}, "at_the_start": {"neighbours": {"Ti": {"count": 7, "shortest_Å": 2.72, "mean_Å": 2.89}}, "charge_e": -0.9, "volume_Å³": 25.1, "moment_μB": 0.0, "cell's_moment_μB": 0.0, "atoms_near": "N 0.43 -2.39 -0.98; Ti -2.27 0.23 -1.48; Ti -1.48 -2.27 -0.37; Ti 0.00 1.47 2.31; O 1.41 2.08 -1.20; Ti -0.68 -1.34 2.35; Ti 0.51 1.06 -2.62; N -2.30 -1.48 1.26; O 2.62 -1.49 0.24; Ti 1.32 -2.78 0.85; Ti -0.35 3.08 -0.75; N -1.37 1.97 -2.11; N 2.06 1.26 2.18; N 1.82 -0.80 -2.58; N 0.40 3.10 1.05; Ti 2.22 2.57 0.45; Ti -0.03 -1.84 -2.92; O 1.17 -2.05 2.64"}, "at_the_top": {"neighbours": {"N": {"count": 1, "shortest_Å": 2.32, "mean_Å": 2.32}, "Ti": {"count": 9, "shortest_Å": 2.62, "mean_Å": 3.07}}, "charge_e": -0.49, "volume_Å³": 23.1, "moment_μB": 0.0, "cell's_moment_μB": 0.9, "atoms_near": "N -1.96 -0.50 1.13; N -0.25 -2.50 -0.45; Ti -0.17 1.22 -2.31; O 1.94 -1.69 0.68; O 0.82 2.47 -1.09; Ti -2.69 0.10 -0.89; Ti 1.49 2.41 0.59; Ti -0.72 1.30 2.57; N 1.37 1.05 2.57; N 1.36 -1.43 -2.41; Ti -2.10 -2.38 0.23; Ti -0.57 -1.95 -2.46; O 2.96 1.18 0.44; Ti -1.12 3.04 -0.37; N -2.02 1.87 -1.78; N -0.23 2.97 1.38; Ti -1.31 -1.47 2.69; Ti 0.66 -3.03 1.30; Ti 1.91 -2.68 -1.12"}, "moving_most_across_the_top": "N, 3.1 Å from the guest", "at_the_end": {"neighbours": {"O": {"count": 1, "shortest_Å": 2.45, "mean_Å": 2.45}, "Ti": {"count": 6, "shortest_Å": 2.55, "mean_Å": 3.04}}, "charge_e": -0.51, "volume_Å³": 25.2, "moment_μB": 0.0, "cell's_moment_μB": 0.8}, "jump_Å": 3.64, "neighbours_left_behind": 6, "other_atoms_that_moved_over_1_Å": ["N 2.0", "N 1.6"], "band": [[0.0, 0.0], [0.2, 0.29], [0.5, 1.65], [0.8, 2.0], [1.0, 1.79], [1.0, 1.58], [1.9, 1.5], [2.9, 0.82], [3.6, 0.48]], "other_bands'_tops_eV": ["2.09"], "moved_with_spin": false, "rise_in_the_cell's_pressure_from_start_to_top_GPa": -0.3, "estimated_change_at_a_relaxed_volume_eV": {"barrier": 0.02}}, "notes_on_the_results": {"doubts": ["At the end, a host atom lies over 1 Å from its place in the hop of the host's own atom."]}}, {"hop": 2, "cell": 1, "between_sites_of": "Ti", "doubts": ["Some of these results are doubtful; see the notes after them."], "barrier_eV": {"r²SCAN": 0.16, "PBEsol": 0.23, "RPBE": 0.17}, "end_over_start_eV": {"r²SCAN": -0.66, "PBEsol": -0.61, "RPBE": -0.56}, "substitution_energy_eV": {"r²SCAN": 4.44, "PBEsol": 4.5, "RPBE": 4.13}, "binding_to_the_vacancy_eV": {"r²SCAN": -0.66, "PBEsol": -0.54, "RPBE": -0.66}, "activation_over_the_host's_own_atom_eV": {"r²SCAN": 0.11, "PBEsol": -0.02, "RPBE": 0.08}, "barrier_of_the_host's_own_atom_eV": {"r²SCAN": 0.71, "PBEsol": 0.8, "RPBE": 0.75}, "vacancy's_formation_energy_with_no_guest_eV": {"r²SCAN": 2.74, "PBEsol": 3.13, "RPBE": 2.19}, "log10_of_the_hop's_rate_per_s": {"100 °C": {"r²SCAN": 10.7, "PBEsol": 9.7, "RPBE": 10.6, "spread": 1.0}, "400 °C": {"r²SCAN": 11.9, "PBEsol": 11.4, "RPBE": 11.9, "spread": 0.5}}, "in_r²SCAN": {"with_no_vacancy": {"distance_from_the_site_Å": 0.9, "neighbours": {"N": {"count": 2, "shortest_Å": 2.28, "mean_Å": 2.33}, "Ti": {"count": 8, "shortest_Å": 2.59, "mean_Å": 2.85}}, "charge_e": -0.39, "volume_Å³": 18.9, "moment_μB": 0.0, "cell's_moment_μB": 0.1}, "at_the_start": {"neighbours": {"N": {"count": 3, "shortest_Å": 2.07, "mean_Å": 2.2}, "Ti": {"count": 7, "shortest_Å": 2.63, "mean_Å": 2.93}}, "charge_e": 0.19, "volume_Å³": 18.3, "moment_μB": 0.0, "atoms_near": "N -0.03 -1.98 -0.62; N -0.09 2.14 0.38; N 2.10 0.08 -1.03; Ti -1.46 1.82 -1.22; Ti -2.04 -1.65 -0.63; Ti 1.56 1.95 -1.08; N -2.14 -0.09 -1.77; N 1.98 0.19 2.02; N -1.71 0.06 2.34; Ti 0.21 -0.03 2.93; Ti 2.07 -1.99 -0.74; Ti -1.52 1.98 1.99; N 0.26 -2.06 2.44; O -0.10 2.24 -2.42; Ti 3.34 0.15 0.46; O -3.03 1.63 0.24; Ti -0.03 -3.42 0.83; Ti 1.52 2.60 1.88"}, "at_the_top": {"neighbours": {"N": {"count": 2, "shortest_Å": 2.07, "mean_Å": 2.12}, "Ti": {"count": 6, "shortest_Å": 2.55, "mean_Å": 2.89}}, "charge_e": -0.05, "volume_Å³": 19.8, "moment_μB": 0.0, "cell's_moment_μB": 0.5, "atoms_near": "N -0.04 -2.05 -0.30; N 2.05 0.17 -0.66; Ti -1.49 1.92 -0.77; N -0.14 2.42 0.86; Ti -2.05 -1.61 -0.26; Ti 1.47 2.10 -0.67; N -2.26 -0.11 -1.45; Ti 2.04 -1.98 -0.40; N 1.94 0.27 2.38; N -1.71 0.14 2.61; O -0.21 2.44 -2.04; Ti 0.18 0.06 3.24; Ti 3.27 0.22 0.81; N 0.23 -1.99 2.79; Ti -1.52 2.09 2.36; N 0.29 -1.60 -3.15; O -3.08 1.69 0.60; Ti -0.05 -3.37 1.19"}, "moving_most_across_the_top": "the guest", "at_the_end": {"neighbours": {"N": {"count": 2, "shortest_Å": 2.01, "mean_Å": 2.03}, "Ti": {"count": 5, "shortest_Å": 2.65, "mean_Å": 3.01}}, "charge_e": 0.27, "volume_Å³": 20.7, "moment_μB": 0.0, "cell's_moment_μB": 0.4}, "jump_Å": 2.52, "neighbours_left_behind": 6, "other_atoms_that_moved_over_1_Å": [], "band": [[0.0, 0.0], [0.4, 0.16], [1.2, -0.26], [1.8, -0.67], [2.9, -1.79], [2.6, -1.44], [2.0, -0.94], [1.5, -0.55], [2.1, -0.41], [2.5, -0.7]], "band's_warnings": ["neb_end_point"], "other_bands'_tops_eV": ["0.22"], "moved_with_spin": false, "rise_in_the_cell's_pressure_from_start_to_top_GPa": 0.32, "estimated_change_at_a_relaxed_volume_eV": {"barrier": -0.01}}, "notes_on_the_results": {"doubts": ["Between its ends the band dips 1.1 eV below both, so the barrier isn't that of leaving the lowest state on the way."]}}, {"hop": 3, "cell": 2, "between_sites_of": "Ti", "no_barrier": "From both sites the guest relaxed to within 1 Å of one place, so it makes no hop between them.", "left_the_site": "With no vacancy beside it, the guest slid 1.2 Å off the site.", "no_binding": "Beside the vacancy the guest led to an arrangement that is lower for the host's own atom too, and that gain would count as binding.", "doubts": ["At the start, the guest lies over 1 Å from its place in the hop of the host's own atom."], "substitution_energy_eV": {"r²SCAN": 4.62, "PBEsol": 4.72, "RPBE": 4.23}, "barrier_of_the_host's_own_atom_eV": {"r²SCAN": 0.88, "PBEsol": 0.92, "RPBE": 0.84}, "vacancy's_formation_energy_with_no_guest_eV": {"r²SCAN": 2.26, "PBEsol": 2.71, "RPBE": 1.71}, "in_r²SCAN": {"with_no_vacancy": {"distance_from_the_site_Å": 1.2, "neighbours": {"N": {"count": 3, "shortest_Å": 2.27, "mean_Å": 2.3}, "Ti": {"count": 8, "shortest_Å": 2.48, "mean_Å": 2.89}}, "charge_e": -0.39, "volume_Å³": 19.4, "moment_μB": 0.0}, "at_the_start": {"neighbours": {"N": {"count": 3, "shortest_Å": 2.04, "mean_Å": 2.18}, "Ti": {"count": 7, "shortest_Å": 2.74, "mean_Å": 2.97}}, "charge_e": -0.01, "volume_Å³": 20.6, "moment_μB": 0.0, "atoms_near": "N 0.70 0.68 -1.80; N -0.77 -1.35 1.46; N 1.69 -1.56 -0.47; Ti -0.23 2.55 -0.98; Ti -2.27 -0.11 1.57; Ti 0.95 -2.43 1.05; N 1.28 1.21 2.28; Ti 1.55 -1.08 -2.37; Ti 0.42 -0.43 3.02; Ti -0.48 2.29 2.02; N -3.14 -0.05 -0.09; O -1.40 -2.63 -1.18; Ti -0.77 0.71 -3.09; O 1.70 2.80 -0.68; O -1.57 3.04 0.52; N -1.75 2.16 -2.21; N -2.23 -0.59 -2.76"}}}, {"hop": 4, "cell": 3, "between_sites_of": "Ti", "no_barrier": "From both sites the guest relaxed to within 1 Å of one place, so it makes no hop between them.", "no_binding": "The guest's places with and without the vacancy are 1.5 Å apart, so the difference between two sites might count as binding.", "doubts": ["At the start, the guest lies over 1 Å from its place in the hop of the host's own atom."], "substitution_energy_eV": {"r²SCAN": 4.81, "PBEsol": 4.88, "RPBE": 4.19}, "barrier_of_the_host's_own_atom_eV": {"r²SCAN": 0.94, "PBEsol": 1.1, "RPBE": 1.04}, "vacancy's_formation_energy_with_no_guest_eV": {"r²SCAN": 1.98, "PBEsol": 2.32, "RPBE": 1.37}, "in_r²SCAN": {"with_no_vacancy": {"distance_from_the_site_Å": 0.7, "neighbours": {"N": {"count": 2, "shortest_Å": 2.29, "mean_Å": 2.33}, "Ti": {"count": 11, "shortest_Å": 2.57, "mean_Å": 2.96}}, "charge_e": -0.75, "volume_Å³": 20.3, "moment_μB": 0.0, "cell's_moment_μB": 0.5}, "at_the_start": {"neighbours": {"N": {"count": 3, "shortest_Å": 2.02, "mean_Å": 2.18}, "Ti": {"count": 7, "shortest_Å": 2.65, "mean_Å": 3.01}}, "charge_e": 0.27, "volume_Å³": 19.7, "moment_μB": 0.0, "cell's_moment_μB": 0.3, "atoms_near": "N -1.99 0.10 -0.33; N 2.02 0.22 0.30; N 0.27 -1.72 1.72; Ti -1.57 1.91 -0.95; N 0.15 2.75 -0.07; Ti 2.04 -1.65 0.85; Ti -2.24 -1.86 0.10; Ti 1.91 2.20 0.47; O -1.10 -2.40 -1.42; O -0.84 1.25 -2.64; Ti -0.61 2.48 1.89; O 1.52 -1.42 -2.43; N 1.27 1.80 2.36; N -1.26 0.85 2.91; Ti 2.91 0.06 -1.57; Ti -2.84 0.66 1.62; O -2.32 2.42 0.86; Ti -1.22 -1.21 3.09"}}}], "run_times": ["r²SCAN relaxations and elastic bands in our DFT code, for a hop into a vacancy, 4 runs (119 atoms): 23 to 35 s each on one H200.", "searches for lower electronic states, and single points in r²SCAN, PBEsol and RPBE, in our DFT code, 7 runs (119 to 120 atoms): 40 to 218 s each on one H200.", "a search for paths on the learned potential PET-MAD-S 1.6, 4 runs (119 atoms): 69 to 887 s each on 4 vCPUs (AMD EPYC, Intel Xeon).", "r²SCAN relaxations and elastic bands in our DFT code, for a hop into a vacancy, 4 runs (119 atoms): 21 to 82 s each on one H100.", "searches for lower electronic states, and single points in r²SCAN, PBEsol and RPBE, in our DFT code, 8 runs (119 to 120 atoms): 43 to 159 s each on one H100.", "r²SCAN relaxations in our DFT code, of a guest on the host's site, 4 runs (120 atoms): 224 to 879 s each on 8 vCPUs (AMD EPYC, Intel Xeon).", "r²SCAN relaxation of an element's crystal in our DFT code, 2 runs (1 to 2 atoms): 15 to 17 s each on 8 vCPUs (AMD EPYC, Intel Xeon).", "PBEsol relaxation of an element's crystal in our DFT code, 2 runs (1 to 2 atoms): 12 to 13 s each on 8 vCPUs (AMD EPYC, Intel Xeon).", "RPBE relaxation of an element's crystal in our DFT code, 2 runs (1 to 2 atoms): 12 s each on 8 vCPUs (AMD EPYC, Intel Xeon)."]}